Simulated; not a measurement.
{"formula": "Hf2RuZn", "space_group": "P4/mmm", "property": "plasma frequency and Fermi velocity", "method": {"name": "r²SCAN", "program": "The DFT code and BoltzTraP2 26.3.1", "known_error": "In our tests on 28 metals, its plasma frequencies missed the measured ones by 13% in the median and were mostly too high, most of all in the magnets Fe and FeSn, at 1.7 and 2.6 times the measured."}, "notes": ["BoltzTraP2 interpolated the bands from 272 irreducible k-points. The sums over the Fermi surface are at 300 K, without spin–orbit coupling. The plasma frequency is Drude's, unscreened. All electrons are taken to have one mean free path λ, which isn't calculated. Correlations that make electrons heavier are left out."], "structure": {"cell": {"a": 4.642, "c": 3.22}, "sites": [["Hf", "2e", 0, 0.5, 0.5], ["Ru", "1a", 0, 0, 0], ["Zn", "1c", 0.5, 0.5, 0]], "relaxed_in": "r²SCAN", "starting_structure": "a calculated one from the Alexandria database"}, "values": {"plasma_frequency_eV": 3.17, "rms_fermi_velocity_1e5_m_per_s": 5.03, "resistivity_times_mean_free_path_1e-16_ohm_m2": 26.8, "lowest_plasma_frequency_eV": 2.94, "highest_plasma_frequency_eV": 3.57, "resistivity_times_mean_free_path_along_best_axis_1e-16_ohm_m2": 24.2, "resistivity_times_mean_free_path_along_worst_axis_1e-16_ohm_m2": 28.3}, "ground_state": {"method": "r²SCAN", "program": "dft", "energy_above_hull_meV_per_atom": 64, "magnetic_order": "none"}, "notes_on_the_results": {"notes": ["The plasma frequency is 2.94 eV in the ab plane and 3.57 along c, with a root mean square of 3.17. On their own k-mesh, these sums have 0.26 states per eV and atom at the Fermi level.", "The resistivity times λ is 28.3 × 10⁻¹⁶ Ω m² in the ab plane and 24.2 along c, with a harmonic mean of 26.8."]}, "run_times": {"this_property": ["r²SCAN single point with band energies, 3 runs (4 atoms, 600 k-points): from 11 s (bands at 110 k-points) to 31 s (bands at 320 k-points) on 4 vCPUs (Intel Xeon), summing to 58 s.", "BoltzTraP2, band interpolation and Boltzmann transport, 2 runs (4 atoms, 5 bands): 5 s (272 irreducible k-points) and 6 s (110 irreducible k-points) on 4 vCPUs (AMD EPYC).", "Together these used 4.6 vCPU-minutes."]}}